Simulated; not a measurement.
{"formula": "Cu2SeS", "space_group": "P-4m2", "property": "electric field gradients and quadrupole couplings", "method": {"name": "r²SCAN", "program": "dft", "known_error": "In our tests on 74 crystals, 83 quadrupole couplings of various elements lay typically 10% from the measured ones, and within 25% four times in five, though small ones can be far off."}, "notes": ["The gradients are for atoms at rest. Vzz is the tensor's principal value of largest size. A coupling is the size of eQVzz/h, for the isotope's tabulated quadrupole moment Q (Stone, IAEA, INDC(NDS)-0833, 2021)."], "caution": "Some of these results are doubtful; see the notes after them.", "structure": {"cell": {"a": 3.74, "c": 5.322}, "sites": [["Cu", "2g", 0, 0.5, 0.2712], ["Se", "1a", 0, 0, 0], ["S", "1c", 0.5, 0.5, 0.5]], "relaxed_in": "r²SCAN", "starting_structure": "a calculated one, made by putting other elements into a structure from the Materials Project or the Crystallography Open Database and relaxing it with the learned potential PET-OMat"}, "values": {"sites": {"Cu": {"Vzz_1e21_V_per_m2": -2.29, "asymmetry": 0.9, "Vzz_axis": "at right angles to c", "isotope": "63Cu", "quadrupole_coupling_size_MHz": 12.2, "highest_NQR_line_MHz": 6.85}, "Se": {"Vzz_1e21_V_per_m2": -4.22, "asymmetry": 0.0}, "S": {"Vzz_1e21_V_per_m2": 1.39, "asymmetry": 0.0, "isotope": "33S", "quadrupole_coupling_size_MHz": 2.33, "highest_NQR_line_MHz": 1.16}}}, "ground_state": {"method": "r²SCAN", "program": "dft", "energy_above_hull_meV_per_atom": 15, "magnetic_order": "none"}, "notes_on_the_results": {"notes": ["By Löwdin's projections, Cu's d orbitals hold 9.60 electrons, and dxy + dx²−y² − (dxz + dyz)/2 − dz² is +0.01, with z along the axis of Vzz. These counts move charge from anions to cations, so they compare only between sites with like neighbours, and to about 0.03 electron. A positive imbalance makes Vzz more positive, but uneven p orbitals, which aren't counted, often outweigh it.", "At Se and S, a coarser mesh of k-points may change the gradient by up to a quarter, or by 0.04 × 10²¹ V/m² where it is small.", "Where the asymmetry is near 1, Vzz's sign and axis say little."]}, "run_times": {"this_property": ["r²SCAN single point with electric field gradients (4 atoms, 13,230 k-points): 24 s on 16 vCPUs (AMD EPYC).", "r²SCAN single point with electric field gradients (4 atoms, 5,120 k-points): 34 s on 4 vCPUs (AMD EPYC).", "r²SCAN single point (4 atoms, 2,916 k-points): 32 s on 4 vCPUs (AMD EPYC).", "Together these used 11 vCPU-minutes."]}}